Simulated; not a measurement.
{"material": "amorphous Si₉₁B₉ oxynitride with 71% N", "family": "silicate glasses and oxynitrides", "design": {"base": "Si", "second": "B", "second_percent": 9, "third": null, "third_percent": 0, "fourth": null, "fourth_percent": 0, "nitrogen": 71}, "nominal_atomic_percent": {"B": 3.68, "N": 41.94, "O": 17.13, "Si": 37.25}, "method": "One cell of this glass, which learned potentials quenched from the melt and DFT then relaxed. One cell's values scatter about the glass's. Springs kept the hot anions from pairing. So fast a quench leaves more disorder than a real glass has, and the composition may really crystallise or unmix. VASP then calculated the cells in r²SCAN+rVV10 at one k-point, without spin. A learned potential proposes how the ions follow a strain or a field, and directions in which it slides are pinned. That can leave one cell's modulus a fifth too high. The moduli are Voigt's averages, an upper bound. Neighbours are counted within 1.32 times the cation's usual distance to its three nearest anions, and their means are over the cations. The mean bond length averages each kind of bond's median. The formation energy is from the elements' crystals and molecules, with no correction. The electrons' responses are plain r²SCAN's. The spectrum is of independent electrons on a finer mesh, with the empty bands raised by HSE06's shift. Tauc's line is fitted where α is 30,000 to 200,000 per cm, and no gap is given where it ends well below the cells' lowest transitions. The index is at 633 nm, from ε∞ in a finite field, with that spectrum's dispersion.", "check_against_measurements": {"summary": "Against measurements on dense films and bulk glasses of oxides and oxynitrides, this method's mean error, and its root-mean-square error in a change, were: density 1% low and 5% (45 cases); Young's modulus 18% low and 21% (29 cases); index 1% high and 3% (34 cases); dielectric constant κ 3% low and 37% (76 cases); Tauc gap 13% low and 23% (31 cases, and 1 with no value). Over amorphous materials of all sorts, they were 1% high and 2% for 50 bond lengths, and 1% high and 13% for 53 coordination numbers. No formation energy or thermal conductivity was compared.", "properties": {"density": {"bar": "met", "least_change_taken_as_resolved": "12%"}, "Young's modulus": {"bar": "missed, with an error in a change of 21% (23% among films), against a bar of 11% and 64% for predicting no change", "least_change_taken_as_resolved": "26%"}, "refractive index": {"bar": "missed, with an error in a change of 4.1% among films, against a bar of 3.5% and 19% for predicting no change", "least_change_taken_as_resolved": "7%"}, "dielectric constant κ": {"bar": "missed, with an error in a change of 37% (45% among films), against a bar of 15% and 90% for predicting no change", "least_change_taken_as_resolved": "57%"}, "Tauc gap": {"bar": "missed, with an error in a change of 23%, against a bar of 9% and 39% for predicting no change", "least_change_taken_as_resolved": "26%"}, "mean bond length": {"bar": "missed, with an error in a change of 2.7% among films, against a bar of 2% and 22% for predicting no change", "least_change_taken_as_resolved": "4%"}, "mean coordination number": {"bar": "missed, with an error in a change of 13% (15% among films), against a bar of 10% and 69% for predicting no change", "least_change_taken_as_resolved": "17%"}}}, "caution": "Some of these results are doubtful; see the notes after them.", "atoms_in_the_cell": {"B": 3, "N": 41, "O": 17, "Si": 37}, "density_g_per_cm3": 2.763, "youngs_modulus_gpa": 189.368, "mean_coordination": 3.95, "mean_bond_length_angstrom": 1.696, "formation_energy_ev_per_atom": -1.521, "bulk_modulus_gpa": 128.844, "shear_modulus_gpa": 75.443, "failures": [], "structure_from_the_learned_potential": {"cubic_cell_side_angstrom": 10.486, "positions_angstrom": {"B": [[4.099, 3.027, 8.18], [8.456, 1.481, 3.064], [9.514, 0.834, 0.371]], "N": [[6.709, 5.674, 9.456], [0.982, 5.529, 6.475], [0.021, 10.35, 5.791], [7.108, 4.616, 5.315], [9.515, 5.896, 9.907], [9.219, 8.876, 3.604], [0.139, 3.382, 8.523], [3.467, 6.599, 5.148], [9.568, 7.086, 1.976], [4.772, 9.077, 6.125], [9.133, 6.343, 4.932], [0.017, 4.276, 0.908], [5.93, 0.354, 0.241], [4.614, 0.845, 3.713], [1.745, 5.096, 8.959], [2.858, 0.569, 6.336], [0.849, 9.246, 1.975], [2.362, 1.755, 3.751], [7.641, 9.944, 5.664], [8.821, 1.682, 7.034], [2.595, 9.318, 4.468], [6.484, 10.303, 7.806], [0.335, 1.343, 0.958], [8.834, 10.115, 0.949], [0.741, 2.816, 5.897], [6.331, 3.137, 0.196], [9.191, 1.239, 4.267], [8.693, 2.342, 1.93], [7.164, 0.779, 2.881], [6.393, 1.922, 5.608], [0.939, 7.257, 4.119], [8.072, 3.772, 8.715], [7.931, 4.867, 1.977], [4.002, 9.67, 8.87], [6.805, 6.55, 3.789], [2.128, 8.888, 7.381], [4.103, 2.183, 9.284], [2.225, 4.591, 4.325], [5.321, 6.904, 1.235], [8.554, 6.064, 7.277], [5.472, 3.606, 7.76]], "O": [[2.986, 3.402, 7.395], [5.007, 8.362, 3.586], [2.914, 7.469, 2.376], [1.453, 10.067, 9.887], [2.999, 5.49, 0.72], [0.298, 3.209, 3.224], [4.416, 5.238, 2.947], [6.225, 8.342, 9.585], [6.43, 3.27, 3.084], [2.174, 7.633, 9.89], [2.916, 0.269, 1.523], [4.636, 3.864, 5.191], [4.289, 2.396, 1.517], [6.703, 7.471, 6.374], [4.296, 6.454, 9.183], [9.019, 1.387, 9.712], [6.953, 8.771, 1.929]], "Si": [[5.659, 6.872, 10.006], [6.454, 3.963, 9.151], [9.323, 5.608, 1.139], [6.106, 7.607, 2.639], [1.449, 3.955, 7.501], [1.436, 3.087, 4.356], [2.386, 9.01, 9.098], [1.794, 6.081, 5.055], [8.284, 5.499, 8.835], [3.857, 6.269, 1.812], [3.684, 9.798, 7.215], [0.309, 4.641, 9.734], [6.451, 9.054, 6.51], [3.236, 0.61, 4.701], [7.329, 3.323, 1.554], [5.969, 3.555, 6.103], [5.669, 9.865, 9.301], [2.793, 6.128, 9.71], [1.418, 0.036, 0.96], [9.16, 2.515, 8.506], [7.119, 10.296, 1.417], [1.56, 9.823, 6.092], [5.062, 1.959, 0.103], [3.843, 5.026, 4.44], [6.109, 1.587, 3.935], [1.808, 8.379, 3.112], [7.063, 4.897, 3.535], [9.632, 8.892, 1.91], [10.352, 2.81, 1.737], [9.757, 7.258, 3.695], [7.506, 6.289, 5.599], [7.342, 0.867, 6.658], [10.043, 1.621, 5.788], [9.889, 5.945, 6.375], [9.088, 10.045, 4.775], [4.039, 8.198, 4.859], [3.509, 1.426, 2.49]]}}, "structure_relaxed_by_dft": {"cubic_cell_side_angstrom": 10.485, "positions_angstrom": {"B": [[4.091, 3.012, 8.171], [8.459, 1.482, 3.06], [9.521, 0.84, 0.374]], "N": [[6.704, 5.666, 9.463], [0.984, 5.521, 6.474], [0.022, 10.352, 5.788], [7.085, 4.627, 5.297], [9.52, 5.896, 9.904], [9.222, 8.881, 3.6], [0.139, 3.389, 8.516], [3.465, 6.599, 5.15], [9.568, 7.087, 1.977], [4.764, 9.076, 6.132], [9.143, 6.374, 4.957], [0.028, 4.281, 0.909], [5.923, 0.352, 0.243], [4.613, 0.846, 3.708], [1.752, 5.094, 8.95], [2.862, 0.571, 6.326], [0.853, 9.248, 1.974], [2.355, 1.767, 3.74], [7.641, 9.936, 5.675], [8.82, 1.681, 7.041], [2.595, 9.319, 4.462], [6.468, 10.299, 7.806], [0.343, 1.348, 0.971], [8.837, 10.121, 0.946], [0.743, 2.823, 5.902], [6.321, 3.131, 0.197], [9.181, 1.246, 4.272], [8.699, 2.34, 1.925], [7.173, 0.77, 2.881], [6.398, 1.92, 5.606], [0.945, 7.258, 4.115], [8.07, 3.767, 8.734], [7.924, 4.866, 1.96], [3.995, 9.66, 8.878], [6.839, 6.554, 3.772], [2.124, 8.889, 7.385], [4.09, 2.172, 9.276], [2.222, 4.591, 4.319], [5.323, 6.901, 1.235], [8.547, 6.044, 7.278], [5.477, 3.59, 7.756]], "O": [[2.984, 3.401, 7.384], [5.02, 8.355, 3.595], [2.924, 7.474, 2.368], [1.445, 10.066, 9.887], [2.999, 5.481, 0.725], [0.269, 3.233, 3.241], [4.43, 5.241, 2.962], [6.228, 8.339, 9.583], [6.439, 3.254, 3.075], [2.167, 7.629, 9.905], [2.929, 0.264, 1.527], [4.627, 3.844, 5.19], [4.277, 2.413, 1.507], [6.701, 7.468, 6.372], [4.294, 6.457, 9.184], [9.023, 1.399, 9.716], [6.961, 8.767, 1.916]], "Si": [[5.66, 6.869, 10.007], [6.447, 3.955, 9.155], [9.324, 5.609, 1.136], [6.116, 7.606, 2.636], [1.444, 3.951, 7.485], [1.427, 3.092, 4.353], [2.376, 9.003, 9.099], [1.788, 6.081, 5.053], [8.279, 5.494, 8.84], [3.862, 6.263, 1.815], [3.68, 9.809, 7.223], [0.318, 4.641, 9.731], [6.442, 9.052, 6.509], [3.231, 0.618, 4.691], [7.334, 3.314, 1.544], [5.97, 3.552, 6.097], [5.662, 9.859, 9.305], [2.792, 6.124, 9.712], [1.425, 0.039, 0.964], [9.162, 2.517, 8.507], [7.123, 10.297, 1.414], [1.562, 9.827, 6.095], [5.052, 1.955, 0.097], [3.839, 5.021, 4.452], [6.113, 1.569, 3.938], [1.811, 8.377, 3.107], [7.051, 4.894, 3.519], [9.63, 8.894, 1.906], [10.356, 2.819, 1.742], [9.758, 7.262, 3.699], [7.507, 6.293, 5.585], [7.339, 0.863, 6.664], [10.038, 1.627, 5.787], [9.892, 5.951, 6.393], [9.083, 10.047, 4.774], [4.037, 8.2, 4.86], [3.512, 1.438, 2.486]]}}, "notes_on_the_results": {"known_limit": "Over the 6 cells of amorphous Si₉₁B₉ oxynitride with 71% N, 3 of the 22 B atoms have only two neighbours. The learned potential's fast quench often leaves such atoms, so boron's coordination here, and the properties that depend on it, needn't be a real glass's."}, "run_times": ["melt and quench on the learned potential PET-MAD-S 1.6 (with VASP's single points, to correct its pressure), 6 runs (98 to 100 atoms): 4,266 to 7,765 s each on 4 vCPUs (AMD EPYC).", "r²SCAN+rVV10 relaxation in VASP, 6 runs (98 to 100 atoms): 158 to 350 s each on 16 vCPUs (AMD EPYC).", "r²SCAN response to a field in VASP, 4 runs (98 to 100 atoms): 655 to 765 s each on 16 vCPUs (AMD EPYC).", "r²SCAN+rVV10 force constants in VASP, 4 runs (98 to 100 atoms): 368 to 587 s each on 16 vCPUs (AMD EPYC, Intel Xeon).", "r²SCAN+rVV10 elastic constants in VASP, 6 runs (98 to 100 atoms): 485 to 1,038 s each on 16 vCPUs (AMD EPYC, Intel Xeon).", "HSE06 levels in VASP, 4 runs (98 to 100 atoms): 64 to 117 s each on 16 vCPUs (AMD EPYC, Intel Xeon).", "r²SCAN optical spectrum in VASP, 4 runs (98 to 100 atoms): 381 to 942 s each on 16 vCPUs (AMD EPYC)."]}